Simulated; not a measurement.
{"formula": "C12H21N2NaS", "space_group": "P-1", "property": "band gap under pressure", "method": {"name": "r²SCAN+rVV10, from cells of slightly less and more volume with the shape and atoms relaxed, at 0 K", "program": "dft", "known_error": "In our tests of r²SCAN on nine mostly stiff crystals without moments, the gap's dE/d ln V was on average 1.0 eV from the measured one and its dE/dP 7 meV per GPa, though a soft crystal's error per GPa can be many times that."}, "notes": ["Its molecules, chains or layers are only weakly bound to one another, so the modulus, and any slope per GPa, is rough.", "The remaining notes are on the crystal's structure and ground state.", "The gap in r²SCAN+rVV10 is typically 20 to 30% too narrow, by our tests."], "caution": "Some of these results are doubtful; see the notes after them.", "structure": {"cell": {"a": 5.891, "b": 10.936, "c": 11.636, "alpha": 62.13, "beta": 87.03, "gamma": 81.14}, "sites": [["Na", "2i", 0.2085, 0.1532, 0.4073], ["C", "2i", 0.0148, 0.1109, 0.8023], ["C", "2i", 0.0204, 0.8911, 0.3139], ["C", "2i", 0.0787, 0.5211, 0.6971], ["C", "2i", 0.169, 0.8552, 0.1327], ["C", "2i", 0.1754, 0.2178, 0.0876], ["C", "2i", 0.2359, 0.4093, 0.1206], ["C", "2i", 0.2416, 0.8589, 0.3703], ["C", "2i", 0.2565, 0.4448, 0.4256], ["C", "2i", 0.2977, 0.4606, 0.2139], ["C", "2i", 0.3892, 0.8239, 0.1862], ["C", "2i", 0.425, 0.8258, 0.3023], ["C", "2i", 0.4578, 0.7807, 0.8383], ["N", "2i", 0.1603, 0.4123, 0.3314], ["N", "2i", 0.2954, 0.2583, 0.1681], ["H", "2i", -0.0097, 0.2359, 0.0993], ["H", "2i", 0.0511, 0.4354, 0.1008], ["H", "2i", 0.0936, 0.4064, 0.7377], ["H", "2i", 0.1257, 0.077, 0.6403], ["H", "2i", 0.1572, 0.5447, 0.7658], ["H", "2i", 0.1406, 0.855, 0.0415], ["H", "2i", 0.1873, 0.0836, 0.8436], ["H", "2i", 0.1758, 0.5627, 0.608], ["H", "2i", 0.1593, 0.4034, 0.5149], ["H", "2i", 0.2277, 0.1071, 0.1167], ["H", "2i", 0.2124, 0.2788, -0.0165], ["H", "2i", 0.2484, 0.5585, 0.3887], ["H", "2i", 0.2778, 0.576, 0.1621], ["H", "2i", 0.3181, 0.4666, 0.0263], ["H", "2i", 0.3622, 0.7514, 0.7795], ["H", "2i", 0.3998, 0.73, 0.9397], ["H", "2i", 0.435, 0.395, 0.4478], ["H", "2i", 0.4025, 0.1995, 0.6574], ["H", "2i", 0.4184, 0.8939, 0.8005], ["H", "2i", 0.4778, 0.4229, 0.2454], ["H", "2i", 0.4648, 0.2029, 0.8629], ["S", "2i", 0.2879, 0.8598, 0.5177]], "relaxed_in": "r²SCAN+rVV10", "starting_structure": "a measured one from the Crystallography Open Database"}, "values": {"gap_slope_with_pressure_meV_per_GPa": -60.6, "gap_slope_with_log_volume_eV": 0.69, "least_direct_gap_slope_with_log_volume_eV": 0.66, "hydrostatic_bulk_modulus_GPa": 11.5}, "ground_state": {"method": "r²SCAN+rVV10", "program": "dft", "energy_above_hull_meV_per_atom": 129, "band_gap_eV": 3.29, "magnetic_order": "none"}, "notes_on_the_results": {"notes": ["With 2% less and more volume (steps of 0.02 in ln V), and the shape and atoms relaxed, the pressure changes by +0.25 and −0.21 GPa, which is a bulk modulus of 11.5 GPa. Each 1% of volume changes a by 0.25%, b by 0.37% and c by 0.35%, and the angles too.", "The r²SCAN+rVV10 gap changes by −14 meV when squeezed and by +14 meV when stretched, so dE/d ln V is 0.69 eV and dE/dP is −60.6 meV per GPa.", "The least direct gap changes by −13 meV when squeezed and by +13 meV when stretched, so its dE/d ln V is 0.66 eV and its dE/dP is −57.7 meV per GPa.", "A slope of under 1 eV in the volume is within the method's error, so even its sign is unsure.", "The remaining notes are on the crystal's structure and ground state.", "Its volume ends 6% smaller than in the measured structure from which it began. The calculation leaves out thermal and zero-point expansion."]}, "run_times": {"this_property": ["r²SCAN+rVV10 relaxation in a fixed cell, 11 runs (74 atoms, 72 k-points): from 36 s (1 step) to 2.0 min (9 steps) on 16 vCPUs (AMD EPYC), summing to 15 min.", "r²SCAN+rVV10 single point with band energies, 3 runs (74 atoms, 16 k-points, bands at 52 k-points): 20 to 22 s each on 16 vCPUs (AMD EPYC), summing to 64 s.", "Together these used 4.4 vCPU-hours."]}}